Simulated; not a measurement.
{"kind": "a ferroelectric domain wall's energy and its barrier to moving", "material": "ZrO₂", "phase": "the polar orthorhombic phase (Pca2₁), with its long axis a, its polar and spacer layers of oxygen stacked along b, and its polar axis c. Its non-polar parent is taken as the cubic fluorite", "condition": "a bulk crystal strained across its polar axis, by +1% in both directions, with c relaxed, as in a film", "wall": "180° wall on (010), with the tetragonal pattern reversed and the polar layers in register, which is locally Pbca", "domains": "B is A under the operation (a,b,−c) about a cation's site of the cubic fluorite. The tetragonal pattern is the oxygen columns' alternating shift along a.", "route": "As the wall moves, the threefold oxygens pass through the cations' plane, into the next tetrahedron along c. A layer that is half switched shears towards the monoclinic phase, and isn't counted as a form of this wall.", "method": "Plane-wave PAW DFT at 0 K, with no applied field and no zero-point energy, in our DFT code, whose builds are named with the runs below. The main method is r²SCAN+rVV10, on whose forces the structures were relaxed. The periodic cell has 132 sites and two walls, and is 56 Å long. Its first two vectors are the single domain's, and its third was free, under that domain's own stress, so that the energies are enthalpies. The two domains were joined at a plane and relaxed, from 1 start. The learned potential PET-MAD then relaxed 15 shaken or shifted copies of one wall, and found no other low form that passed our tests, which bar a sheared one. The step is a climbing elastic band of 9 images, on which one wall moves by 5.11 Å to its next like place, everywhere at once. PET-MAD relaxed 4 starting paths, and DFT 2 of them, with steps that the potential proposed. The barrier counts from the wall's own form, and a band can pass a monoclinic layer that lies lower than its images show. For those starts and steps, a rough term for long-range electric fields was added to the potential. All that was done again in r²SCAN and PBEsol, each from its own relaxed crystal. The values in LDA and HSE06 are single points on the main method's structures, stretched to each one's own lattice, which tend to agree better than separate relaxations would. Our DFT code's energies are on a 4×4×1 k-mesh through Γ, where the relaxations had it shifted, at a cutoff of 540 eV (510 in HSE06). Its search for lower electronic states was on for each of those points, which were closed shells, without spin. A real wall moves far more easily, by small nuclei and with the help of heat.", "numerical_checks": "In a few early wurtzites and PbTiO₃, VASP's wall energies and barriers on the same structures lay within 3% of these. In 19 walls a search three times as wide changed no energy by over 0.1%, and lowered no barrier by over 3.4 mJ/m² (7%). In short cells of 17 wurtzites and PbTiO₃ the RPA's wall energies lay 3 to 14% over r²SCAN's, and its barriers within 9%. In AgI, CuI and CuBr its energies were 25 to 290% higher, and its barriers up to 41%. In nine fluorites its energies lay within 3%, but for the Pbca wall's, which were about 10 mJ/m² (35 to 71%) lower, and its barriers were up to 54% higher. In longer cells GaN's values moved by under 1%, and the energy and barrier of PbTiO₃'s 90° wall by 1.5 and 11%.", "series": ["The 180° wall on (010), with the tetragonal pattern reversed and the polar layers in register, which is locally Pbca, moving so that the threefold oxygens pass through the cations' plane, into the next tetrahedron along c, in bulk ZrO₂ that is strained across its polar axis, changing the biaxial strain"], "lab_check": "No measured wall energy, barrier or binding energy was found for HfO₂ or ZrO₂, so these values are unchecked. Of the first twelve 180° walls calculated in Hf₀.₅Zr₀.₅O₂, the main method's lowest is the one that is locally Pbca, which is the one that has been imaged (PMC8814215). That is a weak test, since earlier calculations agree. A preprint's line scans find more La at two of HfO₂'s walls than in the domains (arXiv:2603.15041), and our mark, set beforehand, was that La paired with a vacancy binds by over 0.05 eV at more than half of the walls. It does so at four of the six that were calculated, one of them by only 0.07 eV, and the other two give no binding, since the vacancy hops. That too is weak, as it tests only a sign, and our rule for telling a hop was settled after those runs.", "wall_energy_mJ_per_m2": {"r²SCAN+rVV10": -1.0, "r²SCAN": 13.7, "PBEsol": 1.9, "LDA": -11.5, "HSE06": 21.5}, "barrier_to_one_step_mJ_per_m2": {"r²SCAN+rVV10": 197.7, "r²SCAN": 204.4, "PBEsol": 195.5, "LDA": 206.6, "HSE06": 236.8}, "agreement": "The methods disagree on the sign of the wall's energy, and span 153% of the largest value. The methods agree on the sign of the barrier, and span 17% of the largest value.", "frame": "The wall lies in the xy plane, with the domain A above it and B below, and a step moves it upwards, so that B grows. From the non-polar parent, A's cations are shifted against its anions towards +x, and B's towards −x, and at a 90° wall both towards +z as well. A row is a line of atoms along x.", "in_r²SCAN+rVV10": {"single_domain": {"lattice_Å": {"a": 5.324, "b": 5.111, "c": 5.052}, "tensile_stress_GPa": {"a": 4.2, "b": 4.4, "c": 0.0}, "change_of_polarisation_as_the_wall_passes_by_Berry_phases_µC_per_cm2": 135.7}, "expansion_across_the_wall_pm": -4, "offset_of_A's_cation_lattice_from_B's_along_x_and_y_pm": [-8, 0], "rows_across_the_wall": {"columns": "element, height above the wall (Å), shift along x (Å) from the middle of its four cations in the cubic parent", "rows": ["O -7.7 0.556", "O -7.7 0.558", "O -5.1 0.003", "O -5.1 0.003", "O -2.6 0.594", "O -2.6 0.607", "O 0.0 0.014", "O 0.0 -0.014", "O 2.6 -0.607", "O 2.6 -0.594", "O 5.1 -0.003", "O 5.1 -0.003", "O 7.7 -0.558", "O 7.7 -0.556"]}, "bonds_and_charges": {"about": "An ion's neighbours are the counter-ions within 1.27 times the mean of its three shortest bonds.", "in_a_domain": {"O": {"least_and_most_Bader_charge": [-1.35, -1.34]}, "Zr": {"ions_by_number_of_neighbours": {"7": 4}, "shortest_mean_longest_bond_Å": [2.044, 2.17, 2.282], "least_and_most_Bader_charge": [2.69, 2.69]}}, "within_2.9_Å_of_the_wall": {"O": {"least_and_most_Bader_charge": [-1.35, -1.34]}, "Zr": {"ions_by_number_of_neighbours": {"7": 4}, "shortest_mean_longest_bond_Å": [2.047, 2.168, 2.237], "least_and_most_Bader_charge": [2.69, 2.69]}}, "the_same_at_the_top_of_the_step": {"Zr": {"ions_by_number_of_neighbours": {"6": 2, "7": 4}, "shortest_mean_longest_bond_Å": [2.023, 2.159, 2.245], "least_and_most_Bader_charge": [2.68, 2.69]}, "O": {"least_and_most_Bader_charge": [-1.36, -1.33]}}}, "step": {"wall's_area_in_the_cell_Å2": 26.9, "images'_energies_meV": [0, 11, 73, 238, 332, 54, 326, 204, 69, 10, 0], "share_of_the_step's_dipole_by_formal_charges": [0.0, 0.02, 0.07, 0.17, 0.28, 0.5, 0.72, 0.86, 0.94, 0.98, 1.0], "furthest_move": "O, by 1.24 Å", "order": "The cell's 2 moving rows go partly out of step.", "field_that_would_tilt_every_image_below_the_start_to_first_order_MV_per_cm": 12.0}}, "in_r²SCAN": {"lattice_Å": {"a": 5.339, "b": 5.122, "c": 5.068}, "tensile_stress_GPa": {"a": 3.9, "b": 4.3, "c": 0.0}, "change_of_polarisation_as_the_wall_passes_by_Berry_phases_µC_per_cm2": 139.8}, "in_PBEsol": {"lattice_Å": {"a": 5.309, "b": 5.101, "c": 5.039}, "tensile_stress_GPa": {"a": 4.1, "b": 4.3, "c": 0.0}, "change_of_polarisation_as_the_wall_passes_by_Berry_phases_µC_per_cm2": 135.2}, "band_edges": {"about": "On the k-mesh, with the potentials lined up in the middles of the domains.", "r²SCAN+rVV10": {"gap_of_a_single_domain_eV": 4.405, "gap_of_the_cell_with_walls_eV": 4.295, "shifts_of_its_valence_and_conduction_edges_eV": [-0.01, -0.11]}, "HSE06": {"gap_of_a_single_domain_eV": 5.529, "gap_of_the_cell_with_walls_eV": 5.42, "shifts_of_its_valence_and_conduction_edges_eV": [-0.01, -0.11]}}, "structure_in_r²SCAN+rVV10": {"about": "The atoms within 5.5 Å of the plane where the domains were joined, in Å.", "cell": [[5.052, 0.0, 0.0], [0.0, 5.324, 0.0], [0.0, 0.0, 56.149]], "atoms": ["O 1.307 1.438 -4.911", "O 3.833 1.224 -4.911", "O 1.307 4.103 -5.286", "O 3.833 3.883 -5.286", "Zr 0.044 2.830 -3.906", "Zr 2.570 -0.169 -3.906", "O -0.641 1.973 -2.169", "O 1.885 0.688 -2.169", "O -0.628 4.635 -2.922", "O 1.898 3.351 -2.922", "Zr 0.012 0.177 -1.181", "Zr 2.538 2.485 -1.181", "O 1.279 1.388 0.209", "O 3.805 1.274 0.209", "O 1.251 3.936 -0.214", "O 3.777 4.050 -0.214", "Zr -0.009 2.839 1.176", "Zr 2.517 -0.177 1.177", "O 0.632 1.973 2.918", "O 3.158 0.689 2.918", "O 0.645 4.635 2.164", "O 3.171 3.350 2.164", "Zr -0.039 0.168 3.902", "Zr 2.487 2.494 3.902", "O 1.223 1.221 5.281", "O 3.749 1.441 5.281", "O 1.223 3.886 4.907", "O 3.749 4.100 4.907"]}, "run_times": ["r²SCAN+rVV10 relaxation of the unit cell in our DFT code, with starts or steps proposed by the learned potential PET-MAD, and its Berry phases, 2 runs (12 atoms): 42 to 116 s each on 8 vCPUs (AMD EPYC).", "r²SCAN+rVV10 relaxations and elastic bands of a clean wall in our DFT code, with starts or steps proposed by the learned potential PET-MAD and a rough term for long-range fields (132 atoms): 9,469 s on 16 vCPUs (Intel Xeon).", "r²SCAN+rVV10 single points in our DFT code, with a search for lower electronic states (132 atoms): 1,078 s on 16 vCPUs (AMD EPYC).", "LDA relaxation of the unit cell in our DFT code, with starts or steps proposed by the learned potential PET-MAD, and its Berry phases, 2 runs (12 atoms): 42 to 49 s each on 8 vCPUs (AMD EPYC).", "LDA single points in our DFT code, with a search for lower electronic states (132 atoms): 149 s on 16 vCPUs (AMD EPYC).", "HSE06 relaxation of the unit cell in our DFT code, with starts or steps proposed by the learned potential PET-MAD, 2 runs (12 atoms): 51 to 88 s each on 8 vCPUs (AMD EPYC).", "HSE06 single points in our DFT code, with a search for lower electronic states (132 atoms): 2,164 s on 32 vCPUs (AMD EPYC).", "r²SCAN relaxation of the unit cell in our DFT code, with starts or steps proposed by the learned potential PET-MAD, and its Berry phases, 2 runs (12 atoms): 49 to 115 s each on 8 vCPUs (AMD EPYC).", "r²SCAN relaxations and elastic bands of a clean wall in our DFT code, with starts or steps proposed by the learned potential PET-MAD and a rough term for long-range fields (132 atoms): 5,228 s on 16 vCPUs (AMD EPYC).", "r²SCAN single points in our DFT code, with a search for lower electronic states (132 atoms): 832 s on 16 vCPUs (AMD EPYC).", "PBEsol relaxation of the unit cell in our DFT code, with starts or steps proposed by the learned potential PET-MAD, and its Berry phases, 2 runs (12 atoms): 51 to 111 s each on 8 vCPUs (AMD EPYC).", "PBEsol relaxations and elastic bands of a clean wall in our DFT code, with starts or steps proposed by the learned potential PET-MAD and a rough term for long-range fields (132 atoms): 2,860 s on 16 vCPUs (AMD EPYC).", "PBEsol single points in our DFT code, with a search for lower electronic states (132 atoms): 138 s on 16 vCPUs (AMD EPYC)."]}